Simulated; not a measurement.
{"property": "hyperfine couplings of a paramagnetic defect, as ESR and ENDOR would see them", "host": "β-Si₃N₄", "formula": "Si3N4", "defect": "P on a site of Si next to P on a site of Si", "symbol": "P_Si–P_Si", "charge": 1, "spin_S": "1/2", "method": "Every coupling is calculated by DFT, and not measured, in the plane-wave PAW program VASP 6.6.1 (a patched build), with the tensors as in Szász, Hornos, Marsman and Gali (Phys. Rev. B 88, 075202). Each is under its method's name: the screened hybrid HSE06; DD-PBE0, an unscreened hybrid with a share of 1/ε∞ = 0.248 of exact exchange (with ε∞ from r²SCAN in our DFT code); the meta-GGA r²SCAN; or the GGA PBEsol. With less exact exchange a trapped carrier tends to spread further. The cell has 168 sites, on r²SCAN's lattice from our DFT code, with the Γ point alone, a cutoff of 400 eV and the PAW files N, P_GW and Si_GW. The starting structure and the spin came from an earlier search over sites, shapes and spins, in r²SCAN and HSE06 in our DFT code. HSE06 relaxed it at that spin, aiming at forces under 0.05 eV/Å. Each method was then made self-consistent at that one structure and spin, from HSE06's orbitals. The contact term includes VASP's perturbative term for the core's polarisation at N, which VASP finds with a GGA's potential in every method. It leaves out the frozen core's polarisation at P and Si. The calculation is scalar-relativistic, with no spin–orbit coupling, and so has no g shift and no orbital term. It has no vibrations either. Nuclear spins, moments and abundances are from EasySpin's table, after Stone (IAEA INDC(NDS)-0658 and 0650).", "lab_check": "For nuclei other than transition-metal guests' own, the method passed its check against 73 measured couplings of 45 centres: HSE06's median error in a coupling's size was 7%, with 65 within 30%. DD-PBE0's was 7%, r²SCAN's 10% and PBEsol's 19%. HSE06's median error in 16 measured quadrupole couplings' sizes was 8%, and 58 of 71 centres had the point group of their source's model. Signs weren't checked, and many of the measured values were read from abstracts or from others' tables. Another 8 measured centres have no finished calculation.", "known_error": "In tests in HSE06 on a few centres, the largest coupling of the atom with the most spin changed by up to 7% in a cell twice as large (5 centres, in SiC, AlN, Si₃N₄ and HfO₂), by up to 3% with a higher cutoff and finer grids (9 centres), and by under 1% when relaxed further (10). In the first two of those tests, weaker couplings changed by up to 11% and 6%. All of those were at the Γ point. For five more centres in smaller cells of InGaZnO₄, In₂O₃ and ZnO, three of them at a mean-value point, the higher cutoff and finer grids changed none by over 4%. In narrower gaps the spin reaches further, and the errors are larger: for Se⁺ in Si, in PBEsol, 512 sites on a mesh changed the nearest Si's coupling by about 20%, and a weaker one by over a factor of two. Each PAW file was tested on a few small radicals or free ions, against all-electron X2C in PySCF in the same functional, with the coupling's operator by our own code. Each isotope below has VASP's error in a for the worst test with s-like spin, and for the worst with pure p or d spin, whose a comes from polarisation alone, where there was such a test. Those errors are percentages of the all-electron HSE06 value, and a positive one lies on the side away from zero. With p or d spin, much of r²SCAN's and PBEsol's difference from HSE06 in a is this error in the core's treatment, so b and the atoms' spins compare the functionals more fairly. The field gradients weren't tested in that way. Quadrupole couplings of B, Zn, Ga, Ge and In may be somewhat off. Searching 61 defects again, with three times the random moves, found a lower state at 7 of their 183 stable charges (4%).", "definitions": "Couplings are for H = S·A·I, with the state's whole spin S, and include the sign of the isotope's magnetic moment. The isotropic part a is the contact term. The axial part b is half of the dipolar principal value of largest size, so an axial tensor has a + 2b along its axis and a − b across it. At g = 2, 28.0 MHz splits a line by 1 mT. Vzz is the electric field gradient's principal value of largest size, and η is |Vxx − Vyy|/|Vzz|. In the methods other than HSE06, b and Vzz are from the principal values whose axes lie nearest to HSE06's. An atom's spin is the net spin, in electrons, of all the space that is nearer to it than to any other atom, so a vacancy's is shared among its neighbours. The parts by angular momentum are those within its PAW sphere, which misses much of a diffuse orbital and can take in some of a neighbour's. Places are in Å from the defect's middle. They and the axes are in the Cartesian frame of the primitive cell below. A small v is a vacancy.", "notes": ["In the search this charge was never the lowest, at any Fermi level in the gap, so it would be seen only out of equilibrium, as after light or irradiation."], "structure_in_HSE06": {"in_words": "One P lies on a 4-fold site of Si, with 4 N at 1.58 to 1.67 Å. One P lies on a 4-fold site of Si, with 4 N at 1.68 to 2.08 Å. Those two atoms are 3.11 Å apart.", "atoms_as_element_x_y_z_spin": ["P 0.00 0.03 -1.56 0.05", "P 0.00 -0.03 1.56 0.44", "N 0.84 -0.41 -0.30 0.21", "N 0.78 -0.39 -2.96 0.02", "N -1.54 -0.62 -1.50 0.00", "N -0.22 1.68 -1.51 0.00", "N -1.56 -0.63 1.48 0.03", "N 0.78 -0.39 3.01 0.10", "N -0.19 1.66 1.47 0.03"]}, "spin_on_all_atoms_by_element": {"HSE06": {"N": 0.43, "P": 0.49, "Si": 0.08}, "DD-PBE0": {"N": 0.44, "P": 0.49, "Si": 0.08}, "r²SCAN": {"N": 0.43, "P": 0.49, "Si": 0.08}, "PBEsol": {"N": 0.44, "P": 0.46, "Si": 0.1}}, "isotopes": {"³¹P": {"I": "1/2", "γ/2π_MHz/T": 17.251, "natural_abundance_percent": 100.0, "tests_on_radicals": {"with s-like spin": {"all_electron_a_in_HSE06_MHz": 1159, "VASP's_error_percent": {"HSE06": 2, "r²SCAN": -4, "PBEsol": 3}}, "with pure p spin": {"all_electron_a_in_HSE06_MHz": 131, "VASP's_error_percent": {"HSE06": 14, "r²SCAN": -21, "PBEsol": 31}}, "VASP's_error_in_b_in_HSE06_percent": -1}}, "¹⁴N": {"I": "1", "γ/2π_MHz/T": 3.078, "Q_barn": 0.02044, "natural_abundance_percent": 99.632, "tests_on_radicals": {"with s-like spin": {"all_electron_a_in_HSE06_MHz": 127, "VASP's_error_percent": {"HSE06": 2, "r²SCAN": 13, "PBEsol": 5}}, "with pure p spin": {"all_electron_a_in_HSE06_MHz": 26.2, "VASP's_error_percent": {"HSE06": 6, "r²SCAN": 67, "PBEsol": 22}}, "VASP's_error_in_b_in_HSE06_percent": 3}}, "²⁹Si": {"I": "1/2", "γ/2π_MHz/T": -8.465, "natural_abundance_percent": 4.6832, "tests_on_radicals": {"with s-like spin": {"all_electron_a_in_HSE06_MHz": -416, "VASP's_error_percent": {"HSE06": 1, "r²SCAN": -5, "PBEsol": 2}}, "with pure p spin": {"all_electron_a_in_HSE06_MHz": -145, "VASP's_error_percent": {"HSE06": 3, "r²SCAN": -15, "PBEsol": 8}}, "VASP's_error_in_b_in_HSE06_percent": -1}}}, "about_the_shells": "No symmetry was imposed on the runs. The approximate point group has those of the crystal's operations that keep the nearby atoms within 0.07 Å (0.2 Å in a flexible network, if its bonds match), and the main spins and their couplings within 15%, in HSE06 or on a mesh if one was run. Spins and tensors are averaged over it, since the supercell and its k-point often have less symmetry than the defect. Where they split like nuclei by more than that, the group found is too low. A shell is the nuclei of one element that lie about as far from the defect's middle and whose principal values match within about 5% of the largest, by symmetry or by chance. Its values are their mean, and its place, neighbours and axis are those of one of them. Only the defect's own atoms, those with the most spin and the most strongly coupled are given, and none that lies nearly as close to the defect's image in the next cell. The values are for one frozen structure, whose spin can be gathered on fewer atoms than ESR finds. A real centre that hops or tunnels between like distortions shows their average, and one on another of the host's sites may differ.", "approximate_point_group": "C1", "shells": [{"nucleus": "³¹P", "count": 1, "role": "the defect's own and the one with the most spin in HSE06", "place_Å": "0.00 -0.03 1.56", "neighbours": "4 N at 1.68 to 2.08 Å", "spin_on_each_atom": {"HSE06": 0.438, "DD-PBE0": 0.439, "r²SCAN": 0.442, "PBEsol": 0.406}, "spin_in_its_sphere_in_HSE06": {"s": 0.142, "p": 0.208, "d": 0.016}, "isotropic_a_MHz": {"HSE06": 3190, "DD-PBE0": 3192, "r²SCAN": 3210, "PBEsol": 2978}, "axial_b_MHz": {"HSE06": 150, "DD-PBE0": 151, "r²SCAN": 147, "PBEsol": 132}, "principal_values_in_HSE06_MHz": [3491, 3053, 3027], "axis_of_b_in_HSE06": "0.68 -0.47 -0.57"}, {"nucleus": "³¹P", "count": 1, "role": "the defect's own", "place_Å": "0.00 0.03 -1.56", "from_the_nearest_atom_with_the_most_spin_Å": 3.11, "neighbours": "4 N at 1.58 to 1.67 Å", "spin_on_each_atom": {"HSE06": 0.047, "DD-PBE0": 0.047, "r²SCAN": 0.05, "PBEsol": 0.052}, "spin_in_its_sphere_in_HSE06": {"s": 0.005, "p": 0.017, "d": 0.02}, "isotropic_a_MHz": {"HSE06": 115, "DD-PBE0": 115, "r²SCAN": 128, "PBEsol": 129}, "axial_b_MHz": {"HSE06": 16.1, "DD-PBE0": 16.1, "r²SCAN": 17.5, "PBEsol": 16.5}, "principal_values_in_HSE06_MHz": [147, 99.9, 97.8], "axis_of_b_in_HSE06": "0.92 -0.37 0.16"}, {"nucleus": "¹⁴N", "count": 1, "place_Å": "0.84 -0.41 -0.30", "from_the_nearest_atom_with_the_most_spin_Å": 2.08, "neighbours": "2 P at 1.58 to 2.08 Å and 1 Si at 1.73 Å", "spin_on_each_atom": {"HSE06": 0.211, "DD-PBE0": 0.212, "r²SCAN": 0.205, "PBEsol": 0.197}, "spin_in_its_sphere_in_HSE06": {"s": 0.042, "p": 0.112}, "isotropic_a_MHz": {"HSE06": 130, "DD-PBE0": 131, "r²SCAN": 133, "PBEsol": 118}, "core's_part_of_a_in_HSE06_MHz": -6.09, "axial_b_MHz": {"HSE06": 8.41, "DD-PBE0": 8.44, "r²SCAN": 8.33, "PBEsol": 7.54}, "principal_values_in_HSE06_MHz": [147, 122, 122], "axis_of_b_in_HSE06": "-0.45 0.07 0.89", "quadrupole_coupling_eQVzz/h_MHz": {"HSE06": -2.78, "DD-PBE0": -2.78, "r²SCAN": -2.72, "PBEsol": -2.63}, "η_in_HSE06": 0.44}, {"nucleus": "²⁹Si", "count": 1, "place_Å": "-0.06 0.04 4.45", "from_the_nearest_atom_with_the_most_spin_Å": 2.89, "neighbours": "4 N at 1.72 to 1.73 Å", "spin_on_each_atom": {"HSE06": 0.031, "DD-PBE0": 0.031, "r²SCAN": 0.032, "PBEsol": 0.034}, "spin_in_its_sphere_in_HSE06": {"s": 0.008, "p": 0.013, "d": 0.005}, "isotropic_a_MHz": {"HSE06": -73.8, "DD-PBE0": -73.8, "r²SCAN": -78.4, "PBEsol": -79.2}, "axial_b_MHz": {"HSE06": -4.96, "DD-PBE0": -4.97, "r²SCAN": -5.16, "PBEsol": -4.96}, "principal_values_in_HSE06_MHz": [-83.7, -69.1, -68.5], "axis_of_b_in_HSE06": "0.77 -0.33 -0.54"}, {"nucleus": "¹⁴N", "count": 1, "place_Å": "0.78 -0.39 3.01", "from_the_nearest_atom_with_the_most_spin_Å": 1.69, "neighbours": "1 P at 1.69 Å and 2 Si at 1.72 to 1.76 Å", "spin_on_each_atom": {"HSE06": 0.099, "DD-PBE0": 0.1, "r²SCAN": 0.098, "PBEsol": 0.097}, "spin_in_its_sphere_in_HSE06": {"s": 0.015, "p": 0.046}, "isotropic_a_MHz": {"HSE06": 48.3, "DD-PBE0": 48.3, "r²SCAN": 52.6, "PBEsol": 45.2}, "core's_part_of_a_in_HSE06_MHz": -2.89, "axial_b_MHz": {"HSE06": 4.37, "DD-PBE0": 4.38, "r²SCAN": 4.44, "PBEsol": 4.1}, "principal_values_in_HSE06_MHz": [57.0, 44.5, 43.3], "axis_of_b_in_HSE06": "0.16 0.17 0.97", "quadrupole_coupling_eQVzz/h_MHz": {"HSE06": -2.74, "DD-PBE0": -2.75, "r²SCAN": -2.67, "PBEsol": -2.58}, "η_in_HSE06": 0.65}, {"nucleus": "²⁹Si", "count": 1, "place_Å": "-0.05 0.04 -4.44", "from_the_nearest_atom_with_the_most_spin_Å": 5.99, "neighbours": "4 N at 1.72 to 1.75 Å", "spin_on_each_atom": {"HSE06": 0.008, "DD-PBE0": 0.008, "r²SCAN": 0.009, "PBEsol": 0.011}, "spin_in_its_sphere_in_HSE06": {"s": 0.002, "p": 0.004, "d": 0.001}, "isotropic_a_MHz": {"HSE06": -22.9, "DD-PBE0": -22.7, "r²SCAN": -26.4, "PBEsol": -30.2}, "axial_b_MHz": {"HSE06": -1.42, "DD-PBE0": -1.42, "r²SCAN": -1.56, "PBEsol": -1.65}, "principal_values_in_HSE06_MHz": [-25.7, -21.5, -21.4], "axis_of_b_in_HSE06": "0.67 -0.34 0.66"}, {"nucleus": "²⁹Si", "count": 1, "place_Å": "-2.99 0.40 1.45", "from_the_nearest_atom_with_the_most_spin_Å": 3.02, "neighbours": "4 N at 1.72 to 1.76 Å", "spin_on_each_atom": {"HSE06": 0.008, "DD-PBE0": 0.008, "r²SCAN": 0.008, "PBEsol": 0.009}, "spin_in_its_sphere_in_HSE06": {"s": 0.002, "p": 0.003, "d": 0.001}, "isotropic_a_MHz": {"HSE06": -22.6, "DD-PBE0": -22.5, "r²SCAN": -24.4, "PBEsol": -25.2}, "axial_b_MHz": {"HSE06": -1.48, "DD-PBE0": -1.48, "r²SCAN": -1.49, "PBEsol": -1.38}, "principal_values_in_HSE06_MHz": [-25.5, -21.2, -21.0], "axis_of_b_in_HSE06": "-0.65 0.72 -0.24"}, {"nucleus": "²⁹Si", "count": 1, "place_Å": "2.38 -1.12 2.89", "from_the_nearest_atom_with_the_most_spin_Å": 2.94, "neighbours": "4 N at 1.73 to 1.76 Å", "spin_on_each_atom": {"HSE06": 0.004, "DD-PBE0": 0.004, "r²SCAN": 0.004, "PBEsol": 0.006}, "spin_in_its_sphere_in_HSE06": {"s": 0.002, "p": 0.001, "d": 0.001}, "isotropic_a_MHz": {"HSE06": -21.2, "DD-PBE0": -21.2, "r²SCAN": -21.7, "PBEsol": -25.3}, "axial_b_MHz": {"HSE06": -0.86, "DD-PBE0": -0.87, "r²SCAN": -0.85, "PBEsol": -0.84}, "principal_values_in_HSE06_MHz": [-22.9, -20.4, -20.2], "axis_of_b_in_HSE06": "0.72 -0.52 0.47"}], "agreement_between_methods": {"about": "Each is against HSE06. The overlap is 1 − Σ|s − s′|/Σ(|s| + |s′|) over all atoms, and is 1 where their spins are the same. The counts and the mean are over the shells above that have a principal value of 5 MHz or more in HSE06, and the mean is of the changes' sizes, in the principal value whose axis lies nearest to that of HSE06's largest. DD-PBE0 has nearly HSE06's share of exact exchange in this host, so their agreement is little test.", "DD-PBE0": {"overlap_of_the_atoms'_spins": 1.0, "shells_with_the_same_sign_of_a": "8 of 8", "same_strongest_shell": true, "mean_change_in_the_largest_principal_value_percent": 0}, "r²SCAN": {"overlap_of_the_atoms'_spins": 0.99, "shells_with_the_same_sign_of_a": "8 of 8", "same_strongest_shell": true, "mean_change_in_the_largest_principal_value_percent": 6}, "PBEsol": {"overlap_of_the_atoms'_spins": 0.95, "shells_with_the_same_sign_of_a": "8 of 8", "same_strongest_shell": true, "mean_change_in_the_largest_principal_value_percent": 12}}, "host_crystal": {"space_group": "P6_3/m", "primitive_cell_Å": ["0.0000 0.0000 -2.9061", "3.8027 -6.5865 0.0000", "-7.6055 0.0000 0.0000"], "supercell_matrix": [[0, 2, 1], [0, 1, -1], [-4, -1, 0]], "nearest_image_Å": 13.2}, "run_times": ["a rough start in PBEsol or PBEsol+U, an HSE06 relaxation, and the couplings in HSE06 and then in the three other methods, in VASP (168 atoms): 3,742 s on 16 vCPUs (AMD EPYC)."]}